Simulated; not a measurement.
{"formula": "SnGeS3", "space_group": "P2_1/c", "property": "point defect", "of": {"defect": "Sn vacancy"}, "method": {"name": "r²SCAN+rVV10 supercell at one k-point, searched from several starting structures in PBEsol, corrected for its size, and set against HSE06's band edges", "program": "VASP 6.6.1, with our DFT code for the band edges and the permittivity, and pydefect 0.10.1 for the correction", "known_error": "This sort of defect wasn't checked systematically, but donors' levels deeper than 0.1 eV were 0.4 eV from measured ones on average, and anion vacancies' 0.6 eV, and localised holes were up to 0.8 eV too deep; formation energies were 0.5 eV off for Schottky and Frenkel pairs, nearly all in halides, and a like calculation of neutral oxygen vacancies was 0.8 eV off."}, "notes": ["Charges from +2 to −2 were calculated, in a supercell of 60 atoms whose images lie 10.1 Å apart. There, at one mean-value k-point, away from Γ, VASP relaxed 34 defect structures with PBEsol, and then, with r²SCAN+rVV10, the best at each charge that the defect held. A relaxation stops, often at its first step in the second functional, once it is predicted to gain under 4 meV more in the first or 8 meV in the second, and that gain is counted. One that runs out of steps may have up to 50 meV left. The size correction (after Kumagai and Oba) uses a static permittivity of 9 to 57 by axis.", "The remaining notes are on the crystal's structure and ground state.", "The gap in r²SCAN+rVV10 is typically 20 to 30% too narrow, by our tests."], "caution": "Some of these results are doubtful; see the notes after them.", "values": {"host_band_gap_eV": 2.17, "stable_charges": [2, 0, -1, -2], "further_charges_may_be_stable": true, "transition_levels": [{"charges": "+2/0", "above_valence_band_eV": 0.18, "below_conduction_band_eV": 1.99}, {"charges": "0/-1", "above_valence_band_eV": null, "below_conduction_band_eV": null}, {"charges": "-1/-2", "above_valence_band_eV": 0.46, "below_conduction_band_eV": 1.7, "kind": "hole localised at the defect"}], "formation_energy_with_fermi_level_at_valence_band_top_eV": {"+2": 1.29, "+1": 1.56, "0": 1.64, "-1": 1.89, "-2": 2.35}, "formation_energy_with_fermi_level_in_mid_gap_eV": 0.18, "growth_for_these_energies": {"favours_the_defect": "most", "chemical_potentials_from_elements_at_0_K_eV": {"Sn": -0.58}, "in_equilibrium_with": ["solid GeS₂ from the Materials Project", "solid SnS₂ from the Materials Project"]}, "opposite_growth": {"chemical_potentials_from_elements_at_0_K_eV": {"Sn": -0.43}, "in_equilibrium_with": ["elemental Ge", "solid SnS from the Materials Project"], "adds_to_formation_energy_eV": 0.14}, "unpaired_electrons": {"+2": 0, "0": 0, "-1": 1, "-2": 0}}, "structure": {"cell": {"a": 7.312, "b": 10.14, "c": 6.849, "beta": 105.2}, "sites": [["Sn", "4e", 0.1234, 0.0802, 0.2743], ["Ge", "4e", 0.3177, 0.7093, 0.4966], ["S", "4e", 0.0529, 0.6769, 0.9196], ["S", "4e", 0.2225, 0.5054, 0.415], ["S", "4e", 0.4907, 0.2159, 0.6873]], "relaxed_in": "r²SCAN+rVV10", "starting_structure": "a measured one from the Crystallography Open Database"}, "ground_state": {"method": "r²SCAN+rVV10", "program": "our DFT code", "energy_above_hull_meV_per_atom": 0, "magnetic_order": "none"}, "notes_on_the_results": {"notes": ["Aligned by the mean electrostatic potential, HSE06's valence-band top lies 0.22 eV below r²SCAN+rVV10's, and its conduction-band bottom 0.28 eV above r²SCAN+rVV10's, whose gap is 1.67 eV with the supercell's settings. These values leave out spin–orbit coupling, which hardly changes the ground state's gap. Unless it is said below, a deep level stays put while those edges move, so its depth changes by that edge's shift.", "The level (+2/0) takes more than one electron at once, but there the charge +1 lies 0.10 eV higher, so near that a negative U isn't shown. The level (0/−1) isn't settled, since if the localised hole comes out too deep, it comes out too near the valence band. The crossing (0/−2) doesn't depend on that, and lies 0.35 eV above the valence-band top. At the level (−1/−2) the hole is localised on and around one Sn (one with 4 S neighbours). Its energy is taken from the orbital that it empties, in the distorted cell with that orbital filled, since r²SCAN would spread it out, and moves with the valence-band top from r²SCAN to HSE06. In our tests holes that spread this far over their neighbours came out 0.2 to 0.3 eV too deep in a cell of the usual size.", "At a charge of −2, its 5 nearest S (at first 2.63 to 2.93 Å away) move by up to 0.2 Å outwards and 0.1 Å inwards. At a charge of 0, its 5 nearest S (at first 2.63 to 2.93 Å away) move by up to 0.4 Å outwards and 0.2 Å inwards. At a charge of +2, one S atom nearby moves 1.1 Å towards the site, and then has 1 S at 2.07 Å and 1 Ge at 2.30 Å, while 3 other S atoms move 0.6 to 1.0 Å. At a charge of −1 the defect has the localised hole. 37% of its orbital is on one Sn, with 39% in all on four S nearby. The Sn's 4 bonds to S, of 2.60 to 2.93 Å, shorten by between 0.10 and 0.16 Å. The Sn moves 0.30 Å relative to those neighbours.", "The following capture's numbers are only for information, and aren't settled, since the carrier is loosely trapped, and in GaN such a one's emission came out 0.8 eV too low. At a charge of −1 the defect can capture an electron from the conduction-band bottom, which frees 1.70 eV. The atoms then move, by 4.9 amu^½ Å in mass-weighted distance, and give 0.59 eV to phonons, so the emission peaks at 1.11 eV. Of that relaxation, 0.17 eV is the correction for the cell's size, mostly for the ions' polarisation beyond it. The motion and its forces are only those within the cell. By the forces that set off that motion, the phonons' mean energy is 27 meV, and so the Huang–Rhys factor is 22. That makes the band 0.30 eV wide at half its height in the cold, and 0.43 eV at 300 K. The two states' parabolas cross 0.52 eV up, which is the classical barrier to capture without light. Any error in HSE06's gap passes into these energies.", "At a charge of 0 or above, the vacancy's holes can bond the anions around it in many ways. So further starting structures brought those anions together, or moved one towards the empty site. The most promising new structures, if any, were also relaxed in r²SCAN+rVV10, and count where it finds them clearly lower. A still lower one isn't ruled out. That near the valence-band top, and at so high a charge, (+2/0) may not lie in the gap at all, given the error of the correction for the cell's size.", "With the Fermi level at the conduction-band bottom, Ge on Sn's site and a distant vacancy of Ge together cost 2.6 eV less, so there this vacancy may turn into such a pair.", "These numbers aren't settled, and are only for information. Counted from the valence-band top, the runs put the level (0/−1) at 0.24 eV.", "With the Fermi level less than 0.99 eV below the conduction-band bottom its energy is below zero, so it would form until it had pushed the Fermi level back.", "The level (+2/0) lies inside r²SCAN's own valence band, and would leave the gap if it moved with that edge to HSE06's. The charge −1 is stable by only 0.11 eV, which is within this method's error, so it may not be stable at all. Only the nearest neighbours are listed, so longer bonds may be left out.", "The remaining notes are on the crystal's structure and ground state.", "Learned potentials relaxed some other structures of this formula and put them higher, and DFT didn't calculate them, so one may still be lower."]}, "run_times": {"this_property": ["Our DFT code, r²SCAN single point (20 atoms, 20 k-points): 8 s on 4 vCPUs (AMD EPYC).", "Our DFT code, r²SCAN single point (20 atoms, 90 k-points): 15 s on 16 vCPUs (AMD EPYC).", "Our DFT code, r²SCAN single point with band energies, 2 runs (20 atoms, 20 k-points): 9 s (bands at 30 k-points) and 16 s (bands at 78 k-points) on 16 vCPUs (AMD EPYC).", "Our DFT code, r²SCAN single point with band energies (20 atoms, 20 k-points, bands at 10 k-points): 10 s on 4 vCPUs (AMD EPYC).", "Our DFT code, HSE06 single point with band energies (20 atoms, 24 k-points, bands at 2 k-points): 2.1 min on 32 vCPUs (AMD EPYC).", "Our DFT code, r²SCAN single point with band energies (20 atoms, 40 k-points, bands at 4 k-points): 20 s on 4 vCPUs (AMD EPYC).", "Our DFT code, r²SCAN DFPT Γ-point phonons, permittivity and Born charges with their ground state (20 atoms, 32 k-points, further k-points of its own for the field's response): 88 s on 16 vCPUs (AMD EPYC).", "Our DFT code, r²SCAN DFPT Γ-point phonons with their ground state (20 atoms, 120 k-points): 2.5 min on 16 vCPUs (AMD EPYC).", "pydefect, finite-size charge corrections, 35 runs: 2 to 9 s each on 4 vCPUs (AMD EPYC), summing to 2.2 min.", "Its runs, timed or not, include those on the perfect crystal, and any on an element, but not those behind its hull of competing phases."]}}